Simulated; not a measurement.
{"formula": "BaMn2FeH8", "space_group": "P-3", "property": "relaxed structure and formation energy", "method": {"name": "r²SCAN", "program": "dft", "known_error": "On compounds other than oxides and halides in our tests, it missed measured formation enthalpies by 0.06 eV per atom and volumes by 1.6% on average. Its competing phases and elements may have used any of our builds. Put on one zero, their energies agreed within 0.13 meV per atom in nine of ten, but about one magnetic run in fifty ended in another state."}, "notes": ["The hull is built from a list of measured and predicted phases of these elements, in the same method. Most of those were relaxed by a learned potential and then loosely by DFT, which in a few left the potential's cell as it was.", "In our tests the cohesive energies of 22 transition metals missed by 0.4 eV per atom on average, and a compound carries its elements' errors in proportion.", "The formation energy leaves out zero-point energy, which matters with so much hydrogen.", "A label such as H1 counts that element's sites, in the structure's order.", "Our list of phases has no other structure of this formula, so none was compared.", "r²SCAN can choose the wrong magnetic order, or give one to a crystal that really has none."], "caution": "Some of these results are doubtful; see the notes after them.", "structure": {"cell": {"a": 4.529, "c": 6.798}, "sites": [["Ba", "1a", 0, 0, 0], ["Mn", "2d", "1/3", "2/3", 0.4019], ["Fe", "1b", 0, 0, 0.5], ["H", "2d", "1/3", "2/3", 0.1267], ["H", "6g", 0.0936, 0.3169, 0.6356]], "relaxed_in": "r²SCAN", "before_relaxation": {"source": "a calculated one from the Alexandria database", "space_group": "P-3", "cell": {"a": 4.536, "c": 6.342}, "sites": [["Ba", "1a", 0, 0, 0], ["Mn", "2d", "1/3", "2/3", 0.4353], ["Fe", "1b", 0, 0, 0.5], ["H", "2d", "1/3", "2/3", 0.159], ["H", "6g", 0.0555, 0.3565, 0.6273]]}}, "values": {"formation_energy_eV_per_atom": -0.3, "energy_above_hull_meV_per_atom": 0, "cohesive_energy_eV_per_atom": 2.95, "band_gap_eV": 1.72, "gap_is_direct": false, "least_direct_gap_eV": 1.81, "density_g_per_cm3": 4.28, "volume_Å3_per_atom": 10.06, "magnetic_order": "antiferromagnetic", "kind_of_order_is_decided_in_this_method": true, "net_moment_μB_per_formula_unit": 0.0, "dimensions_of_bonding": 3, "is_polar": false, "nearest_neighbours_Å": {"Fe–H": 1.58, "Mn–H": 1.87, "Ba–H": 2.75}, "neighbours": {"Ba": "12 H (6 at 2.75 and 6 at 2.79 Å) [distorted BaH₁₂ icosahedron]", "Mn": "7 H (1 at 1.87, 3 at 1.99 and 3 at 2.12 Å), 3 Fe at 2.70 Å and 3 Mn at 2.94 Å", "Fe": "6 H at 1.58 Å and 6 Mn at 2.70 Å [FeH₆ octahedron]", "H1": "1 Mn at 1.87 Å and 3 Ba at 2.75 Å", "H2": "1 Fe at 1.58 Å, 2 Mn at 1.99 and 2.12 Å and 1 Ba at 2.79 Å"}, "shortest_distances_of_other_pairs_Å": {"Ba–Fe": 3.4, "Ba–Mn": 3.78}, "lowest_mixture_of_other_formulas": [{"formula": "Mn2FeH6", "space_group": "Fm-3m", "share_of_atoms": 0.5, "formation_energy_eV_per_atom": -0.11, "structure_is_from": "our own calculations"}, {"formula": "Ba2FeH6", "space_group": "Fm-3m", "share_of_atoms": 0.25, "formation_energy_eV_per_atom": -0.543, "structure_is_by_analogy": true}, {"formula": "BaMn2H6", "space_group": "P6/mmm", "share_of_atoms": 0.25, "formation_energy_eV_per_atom": -0.335, "structure_is_by_analogy": true}], "energy_above_that_mixture_meV_per_atom": -25}, "notes_on_the_results": {"notes": ["DFT reaches this structure both by itself and after a learned potential has taken the relaxation's first steps. No distortion of lower symmetry was looked for, except any that an order of spins or orbitals brings, so the crystal may be unstable against one.", "Through its 12 H, Ba shares faces with 2 Fe, edges with 6 Ba and 6 Mn, and corners with 6 Mn. Through its 7 H, Mn shares edges with 3 Ba, 3 Mn and 3 Fe, and corners with 3 Ba. Through its 6 H, Fe shares faces with 2 Ba, and edges with 6 Mn.", "The formation energy is relative to bcc Ba, antiferromagnetic δ-Mn (lower in r²SCAN than its usual form), ferromagnetic bcc Fe and H₂ molecules.", "The band gap is indirect, from Γ to M. The least direct gap lies at M.", "Without a U, the gap in r²SCAN of a compound with moments on an open d shell can be several times too narrow."]}, "run_times": {"relaxation_and_ground_state": ["The learned potential PET-OMat, first guess at the structure, which DFT may not use (12 atoms): 9 s on 4 vCPUs (AMD EPYC).", "r²SCAN single point, 5 runs (12 atoms, spin-polarised): from 11 s (144 k-points, light settings) to 18 s (150 k-points, light settings) on 4 vCPUs (Intel Xeon), summing to 69 s.", "r²SCAN single point, 8 runs (spin-polarised): from 5 s (24 atoms, 75 k-points, light settings) to 21 s (24 atoms, 72 k-points, light settings) on 16 vCPUs (Intel Xeon), summing to 96 s.", "r²SCAN relaxation, 4 runs (12 atoms, spin-polarised): from 9 s (192 k-points, 6 steps) to 15 s (81 k-points, 6 steps) on 16 vCPUs (Intel Xeon), summing to 50 s.", "r²SCAN single point (12 atoms, 150 k-points, spin-polarised, light settings): 22 s on 4 vCPUs (Intel Xeon).", "r²SCAN single point (24 atoms, 75 k-points, spin-polarised, light settings): 13 s on 16 vCPUs (Intel Xeon).", "r²SCAN single point with band energies, 3 runs (12 atoms, 384 k-points, spin-polarised): from 14 s (bands at 32 k-points) to 39 s (bands at 98 k-points) on 16 vCPUs (Intel Xeon), summing to 73 s.", "Together these used 69 vCPU-minutes."]}}